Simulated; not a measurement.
{"formula": "La3CS2", "space_group": "C2/c", "property": "electric field gradients and quadrupole couplings", "method": {"name": "r²SCAN", "program": "dft", "known_error": "In our tests on 74 crystals, 83 quadrupole couplings of various elements lay typically 10% from the measured ones, and within 25% four times in five, though small ones can be far off."}, "notes": ["The gradients are for atoms at rest. Vzz is the tensor's principal value of largest size. A coupling is the size of eQVzz/h, for the isotope's tabulated quadrupole moment Q (Stone, IAEA, INDC(NDS)-0833, 2021). A site's number counts its element's sites in the structure's order."], "caution": "Some of these results are doubtful; see the notes after them.", "values": {"sites": {"La1": {"Vzz_1e21_V_per_m2": -7.19, "asymmetry": 0.52, "Vzz_axis": "along b (towards a neighbouring C)", "isotope": "139La", "quadrupole_coupling_size_MHz": 35.8, "highest_NQR_line_MHz": 7.47}, "La2": {"Vzz_1e21_V_per_m2": 6.26, "asymmetry": 0.45, "Vzz_axis": "at 81° to its shortest bond (to C)", "isotope": "139La", "quadrupole_coupling_size_MHz": 31.2, "highest_NQR_line_MHz": 6.54}, "C": {"Vzz_1e21_V_per_m2": 1.09, "asymmetry": 0.35}, "S": {"Vzz_1e21_V_per_m2": -0.54, "asymmetry": 0.89, "isotope": "33S", "quadrupole_coupling_size_MHz": 0.903, "highest_NQR_line_MHz": 0.508}}}, "structure": {"cell": {"a": 13.085, "b": 5.862, "c": 8.012, "beta": 107.78}, "sites": [["La", "4e", 0, 0.0225, 0.25], ["La", "8f", 0.1456, 0.4995, 0.5729], ["C", "4e", 0, 0.4627, 0.25], ["S", "8f", 0.1716, 0.0005, 0.0858]], "relaxed_in": "r²SCAN", "starting_structure": "a calculated one from the Alexandria database"}, "ground_state": {"method": "r²SCAN", "program": "dft", "energy_above_hull_meV_per_atom": 31, "magnetic_order": "none"}, "notes_on_the_results": {"notes": ["At C and S, a coarser mesh of k-points may change the gradient by up to a quarter, or by 0.04 × 10²¹ V/m² where it is small.", "Where the asymmetry is near 1, Vzz's sign and axis say little.", "The remaining notes are on the crystal's structure and ground state.", "Another structure of this formula, one from Alexandria in space group Fddd, lies 23 meV per atom below the crystal."]}, "run_times": {"this_property": ["r²SCAN single point with electric field gradients, 2 runs (12 atoms): 12 s (288 k-points) and 35 s (672 k-points) on 16 vCPUs (Intel Xeon)."]}}